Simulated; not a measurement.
{"formula": "Mo3Al", "space_group": "Pm-3n", "property": "relaxed structure and ground state", "method": {"name": "r²SCAN+D3", "program": "dft", "in_general": "The crystal is relaxed with density functional theory in a plane-wave PAW code, using r²SCAN+D3, with spin. That is r²SCAN, a meta-GGA functional, with the D3(BJ) correction for dispersion forces. DFT starts from a learned potential's guess (PET-MAD or PET-OMat) where that lies near the starting structure, and from the starting structure too where the guess goes far. A few collinear magnetic orders are tried wherever a moment survives, and the relaxation keeps the starting symmetry unless such an order lowers it. All this is at 0 K, for perfectly ordered crystals, without zero-point energy, spin–orbit coupling or a Hubbard U. D3 adds an attraction between pairs of atoms, whose strength goes by their elements and their numbers of neighbours. It is used with Becke–Johnson damping and without its three-body term. D4 has one, but its pair terms differ too, since they depend on charges and have other fitted numbers. In the binding between layers, chains or molecules, that difference outweighed the triples in about half of 38 crystals that we compared. For some elements the pairs' strength can change abruptly with the number of neighbours, which put steps of up to 75 meV per atom in the energies of their measured crystals as we scaled the cells. Such steps turned up with Cr, Mn, Fe, Co, Ni, Ge, Mo, Tc, Ru, Pd, In, Sn, W, Re, Tl and Pb, though seldom with some of them."}, "notes": ["The dispersion term of r²SCAN+D3 can change abruptly with an atom's number of neighbours. As we scaled measured crystals' cells, this put steps of up to 13 meV per atom in the energies of some with Mo. We didn't check this crystal or its elements' references for such a step. One could make its cell and energy wrong."], "values": {"volume_Å3_per_atom": 14.92, "density_g_per_cm3": 8.76, "formation_energy_eV_per_atom": -0.263, "band_gap_eV": 0.0, "magnetic_order": "none"}, "structure": {"cell": {"a": 4.923}, "sites": [["Mo", "6c", 0.25, 0, 0.5], ["Al", "2a", 0, 0, 0]], "relaxed_in": "r²SCAN+D3", "starting_structure": "a calculated one from the Materials Project", "before_relaxation": {"space_group": "Pm-3n", "cell": {"a": 4.951}, "sites": [["Mo", "6c", 0.25, 0, 0.5], ["Al", "2a", 0, 0, 0]]}}, "notes_on_the_results": {"notes": ["Relaxed Mo₃Al: space group Pm-3n, 8 atoms in the primitive cell, 14.92 Å³ per atom, 8.76 g/cm³", "Neighbours: Mo has 10 Mo (2 at 2.46 and 8 at 3.01 Å) and 4 Al at 2.75 Å. Al has 12 Mo at 2.75 Å [icosahedron].", "Formation energy: −0.263 eV per atom, from bcc Mo (space group Im-3m) and fcc Al (space group Fm-3m).", "Magnetism: no moments. No lower state came from starting with parallel spins.", "Band gap (r²SCAN+D3): none, so it is a metal. The density of states at the Fermi level, averaged over about 0.1 eV, is 0.42 per eV per atom."]}, "run_times": {"this_calculation": ["r²SCAN+D3 single point, 5 runs (8 atoms): from 7 s (256 k-points, light settings) to 10 s (686 k-points) on 4 vCPUs (Intel Xeon), summing to 46 s.", "r²SCAN+D3 relaxation (8 atoms, 500 k-points, 5 steps): 13 s on 4 vCPUs (Intel Xeon).", "r²SCAN+D3 single point with band energies (8 atoms, 500 k-points, bands at 100 k-points): 16 s on 4 vCPUs (Intel Xeon).", "s-dftd3, D3 dispersion energies at several volumes (8 atoms): 2 s on 4 vCPUs (AMD EPYC).", "Together these used 5.1 vCPU-minutes."]}}